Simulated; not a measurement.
{"formula": "BaCa4Se5", "space_group": "C2/m", "property": "Seebeck coefficient against doping and temperature", "of": {"carriers": "electrons"}, "method": {"name": "Boltzmann equation at a constant relaxation time, on r²SCAN's bands with spin–orbit coupling and without rVV10", "program": "The DFT code and BoltzTraP2 26.3.1", "known_error": "In our only tests with gaps over 1 eV in r²SCAN, on three oxides and TiCoSb, whose gaps reach 2.2 eV, it fell short of all 14 measured coefficients, typically by a third. Our checks add no k-points between the lines that a note describes, so a value can occasionally be off by several times what they show, above all where many bands cross near an edge, as in a supercell."}, "notes": ["Each mass is that of one parabolic band with as many electrons and the same conductivity or Seebeck coefficient.", "The values without an axis are for grains of all orientations side by side. In so low a symmetry the axes are the conductivity's principal ones, which are found anew at each doping and temperature.", "While one sign of carrier conducts, the coefficient depends on how the relaxation time changes with energy, and not on its length. The second set of values has scattering in proportion to the density of states, which in doped crystals missed measurements by more, nearly always falling short, and sometimes had the wrong sign.", "The highest power factor is sought among the dopings of 10¹⁷ to 10²¹ per cm³ that give the coefficient the carriers' own sign, and leave the Fermi level within 0.5 eV of the gap.", "Doping only moves the Fermi level in the static crystal's bands, which is crude at 10²¹ per cm³. Phonon drag and polarons are left out, and whether the crystal can be so doped or so heated isn't calculated.", "The remaining notes are on the crystal's structure and ground state.", "The gap in r²SCAN+rVV10 is typically 20 to 30% too narrow, by our tests."], "structure": {"cell": {"a": 14.204, "b": 4.271, "c": 10.528, "beta": 119.5}, "sites": [["Ba", "2a", 0, 0, 0], ["Ca", "4i", 0.2003, 0, 0.7922], ["Ca", "4i", 0.4026, 0, 0.5984], ["Se", "2c", 0, 0, 0.5], ["Se", "4i", 0.2058, 0, 0.3143], ["Se", "4i", 0.3904, 0, 0.1106]], "relaxed_in": "r²SCAN+rVV10", "starting_structure": "a calculated one from the Alexandria database"}, "values": {"net_doping_per_cm3": [1e+18, 1e+19, 1e+20, 1e+21], "seebeck_coefficient_microvolt_per_K": {"300 K": [-490, -297, -126, -31], "600 K": [-587, -389, -201, -60], "900 K": [-639, -441, -248, -84]}, "seebeck_coefficient_with_scattering_by_density_of_states_microvolt_per_K": {"300 K": [-411, -226, -88, -16], "600 K": [-526, -330, -153, -35], "900 K": [-584, -387, -198, -53]}, "seebeck_coefficient_by_axis_microvolt_per_K": {"best conducting": {"300 K": [-481, -289, -123, -34], "600 K": [-583, -386, -199, -65], "900 K": [-640, -442, -250, -92]}, "second": {"300 K": [-481, -289, -123, -32], "600 K": [-581, -384, -197, -61], "900 K": [-634, -437, -244, -85]}, "third": {"300 K": [-517, -319, -134, -28], "600 K": [-598, -400, -207, -52], "900 K": [-644, -446, -250, -74]}}, "conductivity_over_relaxation_time_1e18_per_ohm_m_s": {"300 K": [0.067, 0.67, 6.6, 58], "600 K": [0.065, 0.65, 6.4, 57], "900 K": [0.063, 0.63, 6.2, 55]}, "conductivity_over_relaxation_time_by_axis_1e18_per_ohm_m_s": {"best conducting": {"300 K": [0.077, 0.76, 7.1, 63], "600 K": [0.071, 0.71, 6.9, 62], "900 K": [0.068, 0.68, 6.7, 61]}, "second": {"300 K": [0.074, 0.73, 6.9, 58], "600 K": [0.068, 0.68, 6.6, 57], "900 K": [0.064, 0.64, 6.3, 55]}, "third": {"300 K": [0.051, 0.52, 5.8, 54], "600 K": [0.057, 0.57, 5.8, 52], "900 K": [0.057, 0.57, 5.7, 49]}}, "fermi_level_above_the_conduction_band_bottom_eV": {"300 K": [-0.07, -0.01, 0.08, 0.34], "600 K": [-0.21, -0.09, 0.05, 0.33], "900 K": [-0.37, -0.19, 0.0, 0.32]}, "conductivity_mass_in_electron_masses": {"300 K": [0.42, 0.42, 0.43, 0.48], "600 K": [0.43, 0.43, 0.44, 0.49], "900 K": [0.45, 0.45, 0.45, 0.51]}, "seebeck_mass_in_electron_masses": {"300 K": [0.98, 0.99, 1.0, 1.0], "600 K": [1.0, 1.0, 1.0, 1.0], "900 K": [1.0, 1.0, 1.0, 0.98]}, "highest_power_factor_over_relaxation_time_1e10_W_per_m_K2_s": {"300 K": 11, "600 K": 29, "900 K": 49}, "doping_at_that_power_factor_per_cm3": {"300 K": 1e+20, "600 K": 2e+20, "900 K": 4e+20}, "seebeck_coefficient_at_that_power_factor_microvolt_per_K": {"300 K": -129, "600 K": -137, "900 K": -148}, "gap_of_these_bands_eV": 2.26}, "ground_state": {"method": "r²SCAN+rVV10", "program": "dft", "energy_above_hull_meV_per_atom": 38, "magnetic_order": "none"}, "notes_on_the_results": {"notes": ["The bands have a gap of 2.26 eV, against a gap of 2.39 eV without spin–orbit coupling.", "Within 0.3 eV of their bottom, the conduction bands have minima at the zone-boundary point k = (1, 0, 0) (one valley) and at the zone-boundary point k = (0.5, 0.5, 0) (2 valleys, 0.02 eV higher). Here k is in the reciprocal axes of the conventional cell. Valleys with a barrier of under 15 meV between them count as one. Where two bands cross, the interpolation can make the crossing look like a valley.", "The sums count the calculated bands' states within 1.2 eV of the band edges, with BoltzTraP2's limit on the Fermi function's argument (fd._FD_XMAX) set to 60. For the second set, our script finds the mean squared velocity at each energy in bins of 0.005 meV, on up to eight randomly shifted k-meshes.", "BoltzTraP2 interpolated the bands from 1,194 k-points that symmetry leaves distinct, and misses further points near the edges by about 1 meV. The crystal's lattice planes lie up to 9.2 Å apart, so each k-point near a band edge was put on a line of 12 across the zone, at right angles to those planes. As a check, the sums were repeated with lines of half as many, and with a Fourier series that is smoother from one line to the next, each time with other random shifts. That changes the given tables of Seebeck coefficients and conductivities by 1% or less, with a coefficient's size taken as at least 86 μV/K and at most 500."]}, "run_times": {"this_property": ["r²SCAN single point, 2 runs (10 atoms): 10 s (36 k-points) and 22 s (144 k-points) on 4 vCPUs (AMD EPYC).", "r²SCAN single point with band energies (10 atoms, 36 k-points, bands at 86 k-points): 16 s on 16 vCPUs (AMD EPYC).", "r²SCAN single point with band energies (10 atoms, 36 k-points, bands at 55 k-points): 27 s on 4 vCPUs (AMD EPYC).", "r²SCAN+SOC single point with band energies, 3 runs (10 atoms, 36 k-points): from 13 s (bands at 43 k-points) to 44 s (bands at 232 k-points) on 16 vCPUs (AMD EPYC), summing to 96 s.", "r²SCAN+SOC single point with band energies, 4 runs (10 atoms, 36 k-points, bands at 195 k-points): 82 s to 2.2 min each on 16 vCPUs (Intel Xeon), summing to 7.6 min.", "BoltzTraP2, band interpolation and Boltzmann transport, 3 runs (10 atoms, 11 bands): from 13 s (949 irreducible k-points) to 14 s (1,194 irreducible k-points) on 4 vCPUs (AMD EPYC), summing to 40 s.", "BoltzTraP2, band interpolation and search for valleys (10 atoms, 11 bands, 420 irreducible k-points): 4 s on 4 vCPUs (AMD EPYC).", "Together these used 2.6 vCPU-hours."]}}